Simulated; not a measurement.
{"formula": "Rb3K2ReO6", "space_group": "C2/m", "property": "electric field gradients and quadrupole couplings", "method": {"name": "r²SCAN", "program": "dft", "known_error": "In our tests on 74 crystals, 83 quadrupole couplings of various elements lay typically 10% from the measured ones, and within 25% four times in five, though small ones can be far off."}, "notes": ["The gradients are for atoms at rest. Vzz is the tensor's principal value of largest size. A coupling is the size of eQVzz/h, for the isotope's tabulated quadrupole moment Q (Stone, IAEA, INDC(NDS)-0833, 2021). A site's number counts its element's sites in the structure's order. The gradients are calculated with harder PAW data than usual, which can change the gradients at elements other than Re by about a tenth.", "Spin–orbit coupling is left out, which can move the gradients at and beside Re. In our tests it moved some heavy elements' by next to nothing, and Bi's in Bi₂Se₃ by over half.", "The remaining notes are on the crystal's structure and ground state.", "The gap in r²SCAN is typically 20 to 30% too narrow, by our tests."], "values": {"sites": {"Rb1": {"Vzz_1e21_V_per_m2": -16.8, "asymmetry": 0.28, "isotope": "87Rb", "quadrupole_coupling_size_MHz": 54.2, "highest_NQR_line_MHz": 27.4}, "Rb2": {"Vzz_1e21_V_per_m2": -10.0, "asymmetry": 0.36, "isotope": "87Rb", "quadrupole_coupling_size_MHz": 32.4, "highest_NQR_line_MHz": 16.5}, "K": {"Vzz_1e21_V_per_m2": 4.24, "asymmetry": 0.07, "isotope": "39K", "quadrupole_coupling_size_MHz": 6.18, "highest_NQR_line_MHz": 3.09}, "Re": {"Vzz_1e21_V_per_m2": 0.5, "asymmetry": 0.3, "Vzz_axis": "towards a neighbouring O", "isotope": "187Re", "quadrupole_coupling_size_MHz": 23.6, "highest_NQR_line_MHz": 6.96}, "O1": {"Vzz_1e21_V_per_m2": 2.69, "asymmetry": 0.05, "isotope": "17O", "quadrupole_coupling_size_MHz": 1.66, "highest_NQR_line_MHz": 0.499}, "O2": {"Vzz_1e21_V_per_m2": 2.71, "asymmetry": 0.04, "isotope": "17O", "quadrupole_coupling_size_MHz": 1.68, "highest_NQR_line_MHz": 0.503}}}, "structure": {"cell": {"a": 6.398, "b": 10.981, "c": 6.413, "beta": 109.29}, "sites": [["Rb", "2a", 0, 0, 0], ["Rb", "4g", 0, 0.3282, 0], ["K", "4h", 0, 0.1659, 0.5], ["Re", "2d", 0, 0.5, 0.5], ["O", "4i", 0.3197, 0, 0.6834], ["O", "8j", 0.1822, 0.3777, 0.6801]], "relaxed_in": "r²SCAN", "starting_structure": "a calculated one from the Open Quantum Materials Database"}, "ground_state": {"method": "r²SCAN", "program": "dft", "energy_above_hull_meV_per_atom": 0, "magnetic_order": "none"}, "notes_on_the_results": {"notes": ["By Löwdin's projections, Re's d orbitals hold 4.53 electrons, and dxy + dx²−y² − (dxz + dyz)/2 − dz² is 0.00, with z along the axis of Vzz. These counts move charge from anions to cations, so they compare only between sites with like neighbours, and to about 0.03 electron. A positive imbalance makes Vzz more positive, but uneven p orbitals, which aren't counted, often outweigh it."]}, "run_times": {"this_property": ["r²SCAN single point with electric field gradients (12 atoms, 192 k-points, 800 eV cutoff): 75 s on 4 vCPUs (Intel Xeon).", "r²SCAN single point (12 atoms, 192 k-points): 17 s on 4 vCPUs (AMD EPYC).", "Together these used 6.1 vCPU-minutes."]}}